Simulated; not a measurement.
{"material": "β-Al₀.₂₅Ga₁.₇₅O₃/β-Al₁.₂₅In₀.₂₅Ga₀.₅O₃ on β-Al₁.₂₅In₀.₂₅Ga₀.₅O₃(−201)", "family": "junctions of β-Ga₂O₃'s alloys", "design": {"substrate": "beta-Al1.25In0.25Ga0.5O3", "face": "-201", "first": "beta-Al0.25Ga1.75O3", "second": "beta-Al1.25In0.25Ga0.5O3"}, "junction": "β-Al₀.₂₅Ga₁.₇₅O₃/β-Al₁.₂₅In₀.₂₅Ga₀.₅O₃ on β-Al₁.₂₅In₀.₂₅Ga₀.₅O₃(−201)", "structure": "β-gallia", "substrate": "β-Al₁.₂₅In₀.₂₅Ga₀.₅O₃", "face": "(−201)", "method": {"program": "dft", "version": "0.2.0 for most permittivities and relaxations of superlattices", "settings": "PAW at 520 eV. Each layer is relaxed in r²SCAN as a strained bulk crystal. Its band edges are those of a dielectric-dependent hybrid, which is PBE0 with its share of exact exchange set once to the inverse of the layer's electronic permittivity in r²SCAN. r²SCAN adds the shifts from a finer k-mesh and from spin–orbit coupling. The potentials at the atoms of an r²SCAN superlattice line up the two layers, whose middles are held while the interfaces relax, and the barriers are the mean of its two interfaces'."}, "check_against_measurements": {"summary": "The barrier for electrons was compared with 10 measured junctions of β-(Al,Ga)₂O₃ on β-Ga₂O₃ (Bhuiyan et al., 2020, 2021 and 2023; Wakabayashi et al., 2018), each a valence offset from photoemission plus measured gaps, with up to 52% Al, which was rounded to eighths. Its mean error was 0.07 eV in a value and 0.12 eV in a change between two junctions, but nine of the ten come from one laboratory and are uncertain by 0.15 to 0.2 eV, and four are on (100), which isn't offered here since its calculated value depends by up to 0.2 eV on where the alloy's cell is cut. The barrier for holes, on which the type of alignment rests, failed its check, and the face's effect, alloys with In or more Al, other substrates and the gaps are unchecked.", "properties": {"barrier for electrons": {"bar": "met", "least_change_taken_as_resolved": "0.2 eV"}}, "failed": {"barrier for holes": "an error in a change of 0.133 eV, against a bar of 0.06 and 0.125 for predicting no change"}}, "warnings": "An alloy is one small ordered cell, the interfaces are undoped, and the atoms don't vibrate. Whether a layer could be grown, or would relax its strain, separate or take another structure, is untested.", "definitions": "The barrier for electrons is the second layer's conduction edge less the first's, and that for holes is the first's valence edge less the second's. Of the four methods, the last is the result, and the only one that the check against measurements speaks of. The substrate only sets the lattice in the plane. Strain is positive under tension, against a lattice that in an alloy is interpolated linearly between calculated ones.", "barriers_from_the_first_layer_into_the_second_eV": {"r²SCAN": {"electrons": 0.562, "holes": -0.15}, "HSE06": {"electrons": 0.491, "holes": -0.125}, "dielectric-dependent hybrid": {"electrons": 0.593, "holes": 0.08}, "that hybrid with spin–orbit coupling": {"electrons": 0.594, "holes": 0.08}}, "calculated_alignment": "between straddling and staggered, as one barrier is under 0.1 eV", "layers": [{"material": "β-Al₀.₂₅Ga₁.₇₅O₃", "is_an_ordered_model_of_an_alloy": true, "strains_along_the_cell_vectors_in_the_plane_percent": [-0.11, -0.6], "principal_strains_in_the_plane_percent": [-0.6, -0.11], "strain_along_the_growth_percent": 0.22, "mean_bonds_A": {"Al–O": 1.94, "Ga–O": 1.991, "Ga–O in tetrahedra": 1.842}, "electronic_permittivity_r2scan": 3.66, "share_of_exact_exchange": 0.273, "orbitals_of_the_edges_r2scan": {"valence": {"O 2p": 0.985, "Ga 4p": 0.005, "Ga 3d": 0.007}, "conduction": {"O 2s": 0.315, "O 2p": 0.027, "Al 3s": 0.039, "Ga 4s": 0.605, "Ga 4p": 0.014}}, "gap_eV": {"r²SCAN": 3.23, "HSE06": 4.374, "dielectric-dependent hybrid": 5.339, "that hybrid with spin–orbit coupling": 5.339}, "structure_before_relaxing_A": {"symbols": ["O", "O", "O", "O", "O", "O", "O", "O", "O", "O", "O", "O", "Al", "Ga", "Ga", "Ga", "Ga", "Ga", "Ga", "Ga"], "cell": [[14.651088, 0.0, 0.0], [0.0, 3.005, 0.0], [3.419735, 0.0, 4.681277]], "positions": [[3.276721, 0.0, 1.015837], [10.602265, 1.5025, 1.015837], [12.986001, 0.0, 1.029881], [5.660456, 1.5025, 1.029881], [8.17317, 0.0, 1.240538], [15.498714, 1.5025, 1.240538], [9.897654, 0.0, 3.440738], [2.57211, 1.5025, 3.440738], [5.084823, 0.0, 3.651396], [12.410367, 1.5025, 3.651396], [14.794103, 0.0, 3.66544], [7.468559, 1.5025, 3.66544], [5.001888, 0.0, 0.028088], [12.327433, 1.5025, 0.028088], [13.068935, 0.0, 4.653189], [5.743391, 1.5025, 4.653189], [14.649089, 0.0, 1.802292], [7.323544, 1.5025, 1.802292], [3.421735, 0.0, 2.878985], [10.747279, 1.5025, 2.878985]]}, "structure_after_relaxing_A": {"symbols": ["O", "O", "O", "O", "O", "O", "O", "O", "O", "O", "O", "O", "Al", "Ga", "Ga", "Ga", "Ga", "Ga", "Ga", "Ga"], "cell": [[14.651088, 0.0, 0.0], [0.0, 3.005, 0.0], [3.407355, 0.0, 4.681467]], "positions": [[3.341458, 0.0, 0.993749], [10.587791, 1.5025, 1.02916], [12.997658, 0.0, 1.03394], [5.64266, 1.5025, 0.97129], [8.146041, -0.0, 1.244188], [15.524562, 1.5025, 1.22751], [9.83121, -0.0, 3.488001], [2.576193, 1.5025, 3.442204], [5.108476, 0.0, 3.627331], [12.369096, 1.5025, 3.649499], [14.777693, -0.0, 3.671406], [7.497649, 1.5025, 3.682484], [5.005071, 0.0, 0.00654], [12.333829, 1.5025, 0.018102], [13.024568, -0.0, 4.678465], [5.757714, 1.5025, 4.665558], [14.650368, 0.0, 1.813969], [7.267561, 1.5025, 1.822325], [3.446188, 0.0, 2.855894], [10.698646, 1.5025, 2.893055]]}}, {"material": "β-Al₁.₂₅In₀.₂₅Ga₀.₅O₃", "is_an_ordered_model_of_an_alloy": true, "strains_along_the_cell_vectors_in_the_plane_percent": [0.0, 0.0], "principal_strains_in_the_plane_percent": [-0.0, 0.0], "strain_along_the_growth_percent": 0.03, "mean_bonds_A": {"In–O": 2.126, "Al–O": 1.95, "Al–O in tetrahedra": 1.782, "Ga–O in tetrahedra": 1.837}, "electronic_permittivity_r2scan": 3.31, "share_of_exact_exchange": 0.302, "orbitals_of_the_edges_r2scan": {"valence": {"O 2p": 0.978, "Al 3p": 0.013}, "conduction": {"O 2s": 0.278, "O 2p": 0.115, "In 5s": 0.178, "In 5p": 0.007, "Al 3s": 0.152, "Al 3p": 0.015, "Ga 4s": 0.251}}, "gap_eV": {"r²SCAN": 3.642, "HSE06": 4.74, "dielectric-dependent hybrid": 6.012, "that hybrid with spin–orbit coupling": 6.013}, "structure_before_relaxing_A": {"symbols": ["O", "O", "O", "O", "O", "O", "O", "O", "O", "O", "O", "O", "In", "Al", "Al", "Al", "Al", "Ga", "Al", "Ga"], "cell": [[14.651088, 0.0, 0.0], [0.0, 3.005, 0.0], [3.392068, 0.0, 4.634212]], "positions": [[3.270717, 0.0, 1.005624], [10.596261, 1.5025, 1.005624], [12.979914, 0.0, 1.019527], [5.65437, 1.5025, 1.019527], [8.165838, 0.0, 1.228066], [15.491382, 1.5025, 1.228066], [9.877318, 0.0, 3.406146], [2.551774, 1.5025, 3.406146], [5.063242, 0.0, 3.614686], [12.388787, 1.5025, 3.614686], [14.772439, 0.0, 3.628588], [7.446895, 1.5025, 3.628588], [5.001722, 0.0, 0.027805], [12.327267, 1.5025, 0.027805], [13.041434, 0.0, 4.606407], [5.715889, 1.5025, 4.606407], [14.638437, 0.0, 1.784172], [7.312892, 1.5025, 1.784172], [3.40472, 0.0, 2.850041], [10.730264, 1.5025, 2.850041]]}, "structure_after_relaxing_A": {"symbols": ["O", "O", "O", "O", "O", "O", "O", "O", "O", "O", "O", "O", "In", "Al", "Al", "Al", "Al", "Ga", "Al", "Ga"], "cell": [[14.651088, 0.0, 0.0], [0.0, 3.005, 0.0], [3.422596, 0.0, 4.6356]], "positions": [[3.061523, 0.0, 1.093968], [10.711436, 1.5025, 0.920294], [13.019776, -0.0, 0.953497], [5.73129, 1.5025, 1.201959], [8.34418, -0.0, 1.187879], [15.372522, 1.5025, 1.263344], [10.072049, -0.0, 3.341979], [2.535779, 1.5025, 3.405126], [4.868585, 0.0, 3.73713], [12.549376, 1.5025, 3.644503], [14.825012, 0.0, 3.584198], [7.254256, 1.5025, 3.604043], [4.96872, 0.0, 0.012117], [12.364194, 1.5025, -0.038933], [13.20154, -0.0, 4.596352], [5.55043, 1.5025, 4.661536], [14.599445, -0.0, 1.779949], [7.444298, 1.5025, 1.753346], [3.312748, -0.0, 2.885083], [10.949687, 1.5025, 2.768632]]}}], "superlattice": {"thicknesses_A": {"β-Al₀.₂₅Ga₁.₇₅O₃": 14.0, "β-Al₁.₂₅In₀.₂₅Ga₀.₅O₃": 13.9}, "atoms_held": [1, 4, 7, 10, 13, 16, 19, 22, 25, 28, 31, 34, 37, 40, 43, 46, 49, 52, 55, 58, 61, 64, 67, 70, 73, 76, 79, 82, 85, 88, 91, 94, 97, 100, 103, 106, 109, 112, 115, 118], "structure_before_relaxing_A": {"symbols": ["O", "O", "O", "O", "O", "O", "O", "O", "O", "O", "O", "O", "O", "O", "O", "O", "O", "O", "O", "O", "O", "O", "O", "O", "O", "O", "O", "O", "O", "O", "O", "O", "O", "O", "O", "O", "Al", "Al", "Al", "Ga", "Ga", "Ga", "Ga", "Ga", "Ga", "Ga", "Ga", "Ga", "Ga", "Ga", "Ga", "Ga", "Ga", "Ga", "Ga", "Ga", "Ga", "Ga", "Ga", "Ga", "O", "O", "O", "O", "O", "O", "O", "O", "O", "O", "O", "O", "O", "O", "O", "O", "O", "O", "O", "O", "O", "O", "O", "O", "O", "O", "O", "O", "O", "O", "O", "O", "O", "O", "O", "O", "In", "In", "In", "Al", "Al", "Al", "Al", "Al", "Al", "Al", "Al", "Al", "Al", "Al", "Al", "Ga", "Ga", "Ga", "Al", "Al", "Al", "Ga", "Ga", "Ga"], "cell": [[14.651088, 0.0, 0.0], [0.0, 3.005, 0.0], [5.838765, 0.0, 27.951201]], "positions": [[3.341458, 0.0, 0.993749], [6.748813, 0.0, 5.675216], [10.156168, 0.0, 10.356683], [10.587791, 1.5025, 1.02916], [13.995146, 1.5025, 5.710627], [2.751413, 1.5025, 10.392094], [12.997658, 0.0, 1.03394], [1.753925, 0.0, 5.715407], [5.16128, 0.0, 10.396874], [5.64266, 1.5025, 0.97129], [9.050015, 1.5025, 5.652757], [12.45737, 1.5025, 10.334224], [8.146041, 0.0, 1.244188], [11.553396, 0.0, 5.925655], [14.960751, 0.0, 10.607122], [0.873474, 1.5025, 1.22751], [4.280829, 1.5025, 5.908977], [7.688184, 1.5025, 10.590444], [9.83121, 0.0, 3.488001], [13.238565, 0.0, 8.169468], [16.64592, 0.0, 12.850935], [2.576193, 1.5025, 3.442204], [5.983548, 1.5025, 8.123671], [9.390903, 1.5025, 12.805138], [5.108476, 0.0, 3.627331], [8.515831, 0.0, 8.308798], [11.923186, 0.0, 12.990265], [12.369096, 1.5025, 3.649499], [15.776451, 1.5025, 8.330966], [4.532718, 1.5025, 13.012433], [14.777693, 0.0, 3.671406], [3.53396, 0.0, 8.352873], [6.941315, 0.0, 13.03434], [7.497649, 1.5025, 3.682484], [10.905004, 1.5025, 8.363951], [14.312359, 1.5025, 13.045418], [5.005071, 0.0, 0.00654], [8.412426, 0.0, 4.688007], [11.819781, 0.0, 9.369474], [12.333829, 1.5025, 0.018102], [1.090096, 1.5025, 4.699569], [4.497451, 1.5025, 9.381036], [13.024568, 0.0, 4.678465], [16.431923, 0.0, 9.359932], [5.18819, 0.0, 14.041399], [5.757714, 1.5025, 4.665558], [9.165069, 1.5025, 9.347025], [12.572424, 1.5025, 14.028492], [14.650368, 0.0, 1.813969], [3.406635, 0.0, 6.495436], [6.81399, 0.0, 11.176903], [7.267561, 1.5025, 1.822325], [10.674916, 1.5025, 6.503792], [14.082271, 1.5025, 11.185259], [3.446188, 0.0, 2.855894], [6.853543, 0.0, 7.537361], [10.260898, 0.0, 12.218828], [10.698646, 1.5025, 2.893055], [14.106001, 1.5025, 7.574522], [2.862268, 1.5025, 12.255989], [13.283588, 0.0, 15.138369], [16.706184, 0.0, 19.773969], [5.477692, 0.0, 24.409569], [6.282413, 1.5025, 14.964695], [9.705009, 1.5025, 19.600295], [13.127605, 1.5025, 24.235895], [8.590753, 0.0, 14.997898], [12.013349, 0.0, 19.633498], [15.435945, 0.0, 24.269098], [15.953355, 1.5025, 15.24636], [4.724863, 1.5025, 19.88196], [8.147459, 1.5025, 24.51756], [3.915157, 0.0, 15.23228], [7.337753, 0.0, 19.86788], [10.760349, 0.0, 24.50348], [10.943499, 1.5025, 15.307745], [14.366095, 1.5025, 19.943345], [17.788691, 1.5025, 24.578945], [5.643026, 0.0, 17.38638], [9.065622, 0.0, 22.02198], [12.488218, 0.0, 26.65758], [12.757844, 1.5025, 17.449527], [16.18044, 1.5025, 22.085127], [19.603036, 1.5025, 26.720727], [15.09065, 0.0, 17.781531], [18.513246, 0.0, 22.417131], [7.284754, 0.0, 27.052731], [8.120353, 1.5025, 17.688904], [11.542949, 1.5025, 22.324504], [14.965545, 1.5025, 26.960104], [10.395989, 0.0, 17.628599], [13.818585, 0.0, 22.264199], [17.241181, 0.0, 26.899799], [17.476321, 1.5025, 17.648444], [6.247829, 1.5025, 22.284044], [9.670425, 1.5025, 26.919644], [15.190785, 0.0, 14.056518], [3.962293, 0.0, 18.692118], [7.384889, 0.0, 23.327718], [7.935171, 1.5025, 14.005468], [11.357767, 1.5025, 18.641068], [14.780363, 1.5025, 23.276668], [8.772517, 0.0, 18.640753], [12.195113, 0.0, 23.276353], [15.617709, 0.0, 27.911953], [15.772495, 1.5025, 18.705937], [19.195091, 1.5025, 23.341537], [2.127834, 1.5025, 0.025936], [10.170422, 0.0, 15.82435], [13.593018, 0.0, 20.45995], [17.015614, 0.0, 25.09555], [17.666363, 1.5025, 15.797747], [6.437871, 1.5025, 20.433347], [9.860467, 1.5025, 25.068947], [13.534813, 0.0, 16.929484], [16.957409, 0.0, 21.565084], [5.728917, 0.0, 26.200684], [6.520664, 1.5025, 16.813033], [9.94326, 1.5025, 21.448633], [13.365856, 1.5025, 26.084233]]}, "structure_after_relaxing_A": {"symbols": ["O", "O", "O", "O", "O", "O", "O", "O", "O", "O", "O", "O", "O", "O", "O", "O", "O", "O", "O", "O", "O", "O", "O", "O", "O", "O", "O", "O", "O", "O", "O", "O", "O", "O", "O", "O", "Al", "Al", "Al", "Ga", "Ga", "Ga", "Ga", "Ga", "Ga", "Ga", "Ga", "Ga", "Ga", "Ga", "Ga", "Ga", "Ga", "Ga", "Ga", "Ga", "Ga", "Ga", "Ga", "Ga", "O", "O", "O", "O", "O", "O", "O", "O", "O", "O", "O", "O", "O", "O", "O", "O", "O", "O", "O", "O", "O", "O", "O", "O", "O", "O", "O", "O", "O", "O", "O", "O", "O", "O", "O", "O", "In", "In", "In", "Al", "Al", "Al", "Al", "Al", "Al", "Al", "Al", "Al", "Al", "Al", "Al", "Ga", "Ga", "Ga", "Al", "Al", "Al", "Ga", "Ga", "Ga"], "cell": [[14.651088, 0.0, 0.0], [0.0, 3.005, 0.0], [5.838765, 0.0, 27.951201]], "positions": [[3.280485, -0.0, 0.950454], [6.748813, 0.0, 5.675216], [10.141866, -0.0, 10.355786], [10.544566, 1.5025, 0.993432], [13.995146, 1.5025, 5.710627], [2.769613, 1.5025, 10.341188], [12.985021, -0.0, 1.00872], [1.753925, 0.0, 5.715407], [5.146092, 0.0, 10.415684], [5.648228, 1.5025, 0.977571], [9.050015, 1.5025, 5.652757], [12.425916, 1.5025, 10.310153], [8.19269, 0.0, 1.197058], [11.553396, 0.0, 5.925655], [14.974389, 0.0, 10.630837], [0.908781, 1.5025, 1.217918], [4.280829, 1.5025, 5.908977], [7.670413, 1.5025, 10.563909], [9.828066, -0.0, 3.476472], [13.238565, 0.0, 8.169468], [16.888917, 0.0, 12.761103], [2.575252, 1.5025, 3.442582], [5.983548, 1.5025, 8.123671], [9.327651, 1.5025, 12.795504], [5.084455, -0.0, 3.615547], [8.515831, 0.0, 8.308798], [11.793762, -0.0, 13.075615], [12.353214, 1.5025, 3.642147], [15.776451, 1.5025, 8.330966], [4.701684, 1.5025, 12.989673], [14.769805, -0.0, 3.655298], [3.53396, 0.0, 8.352873], [7.061162, 0.0, 13.027407], [7.495432, 1.5025, 3.66346], [10.905004, 1.5025, 8.363951], [14.091569, 1.5025, 12.972803], [4.976844, -0.0, 0.028146], [8.412426, 0.0, 4.688007], [11.79773, -0.0, 9.346478], [12.301629, 1.5025, -0.013083], [1.090096, 1.5025, 4.699569], [4.504218, 1.5025, 9.349604], [13.022338, -0.0, 4.658632], [16.431923, 0.0, 9.359932], [5.331386, 0.0, 14.023762], [5.744319, 1.5025, 4.638675], [9.165069, 1.5025, 9.347025], [12.405116, 1.5025, 14.121213], [14.66137, -0.0, 1.77928], [3.406635, 0.0, 6.495436], [6.816844, 0.0, 11.182037], [7.305532, 1.5025, 1.788909], [10.674916, 1.5025, 6.503792], [14.045216, 1.5025, 11.121922], [3.42082, -0.0, 2.817198], [6.853543, 0.0, 7.537361], [10.194133, -0.0, 12.216997], [10.689659, 1.5025, 2.862839], [14.106001, 1.5025, 7.574522], [3.077014, 1.5025, 12.161614], [13.340118, 0.0, 15.180883], [16.706184, 0.0, 19.773969], [5.495915, 0.0, 24.412709], [6.321145, 1.5025, 15.003138], [9.705009, 1.5025, 19.600295], [13.112132, 1.5025, 24.284794], [8.602673, 0.0, 15.01867], [12.013349, 0.0, 19.633498], [15.446736, -0.0, 24.253986], [15.905891, 1.5025, 15.248139], [4.724863, 1.5025, 19.88196], [8.188962, 1.5025, 24.539403], [3.850929, -0.0, 15.286288], [7.337753, 0.0, 19.86788], [10.758498, -0.0, 24.477774], [10.909946, 1.5025, 15.336041], [14.366095, 1.5025, 19.943345], [17.800565, 1.5025, 24.603985], [5.644322, 0.0, 17.400955], [9.065622, 0.0, 22.02198], [12.251318, -0.0, 26.750266], [12.763261, 1.5025, 17.456135], [16.18044, 1.5025, 22.085127], [19.668353, 1.5025, 26.731994], [15.107691, 0.0, 17.801047], [18.513246, 0.0, 22.417131], [7.40063, 0.0, 26.992766], [8.135405, 1.5025, 17.694567], [11.542949, 1.5025, 22.324504], [14.800873, 1.5025, 26.988336], [10.402227, 0.0, 17.64713], [13.818585, 0.0, 22.264199], [17.112585, -0.0, 26.910161], [17.462036, 1.5025, 17.672554], [6.247829, 1.5025, 22.284044], [9.877434, 1.5025, 26.981434], [15.205398, -0.0, 14.015616], [3.962293, 0.0, 18.692118], [7.405674, 0.0, 23.348586], [7.966564, 1.5025, 14.033426], [11.357767, 1.5025, 18.641068], [14.779799, 1.5025, 23.303721], [8.77743, 0.0, 18.660736], [12.195113, 0.0, 23.276353], [15.464252, -0.0, 27.941685], [15.783356, 1.5025, 18.731186], [19.195091, 1.5025, 23.341537], [2.291752, 1.5025, -0.058905], [10.154511, 0.0, 15.862117], [13.593018, 0.0, 20.45995], [17.004483, -0.0, 25.09675], [17.601663, 1.5025, 15.829529], [6.437871, 1.5025, 20.433347], [9.908399, 1.5025, 25.116512], [13.55939, 0.0, 16.966285], [16.957409, 0.0, 21.565084], [5.794852, 0.0, 26.202342], [6.526277, 1.5025, 16.845936], [9.94326, 1.5025, 21.448633], [13.162406, 1.5025, 26.171996]]}}, "run_times": ["r²SCAN relaxation of a strained layer in the DFT code, 2 runs (20 atoms): 33 to 51 s each on 16 vCPUs (AMD EPYC, Intel Xeon).", "r²SCAN bands and permittivity of a strained layer in the DFT code, 2 runs (20 atoms): 44 to 63 s each on 16 vCPUs (AMD EPYC, Intel Xeon).", "r²SCAN, HSE06, dielectric-dependent hybrid and spin–orbit levels of a strained layer in the DFT code, 2 runs (20 atoms): 40 to 45 s each on 16 vCPUs (AMD EPYC).", "r²SCAN relaxation of the superlattice (120 atoms): 53 s on 16 vCPUs (AMD EPYC)."]}